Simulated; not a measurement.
{"formula": "Mg3Ga5", "space_group": "Cmcm", "property": "optical response and colour of a metal", "method": {"name": "r²SCAN", "program": "dft", "known_error": "In our tests on 21 metals, its reflectance near 633 nm missed the measured one by 4 percentage points in the median, but by 19 to 28 in copper, TiN and AuAl₂, and in an earlier test by 38 in VN."}, "notes": ["The spectrum is that of independent particles, without local fields or spin–orbit coupling. The free electrons' damping isn't calculated, but taken as 0.1 eV. The transitions between bands are smeared by 0.1 eV, and their lifetimes, which would smooth peaks and dips, are left out.", "A reflectance is a flat surface's at normal incidence, and the colour is that of its mirror reflection in daylight. They and ε are means over polarisations. The film is free-standing and has that mean ε, and the sunlight is AM1.5G. The sphere is far smaller than the wavelength, and a value for a range is a mean over photon energy.", "The lowest plasmon is taken as the first energy at which ε₁ rises through zero with an ε₂ under 2, or under 5 if that zero is sharp. The strongest peak of energy loss can lie far higher. Over 8 eV ε₁ often grazes zero, so the plasmon can be many eV wide, and another zero could have counted. Its energy hasn't been tested against measurement."], "structure": {"cell": {"a": 4.145, "b": 9.392, "c": 15.629}, "sites": [["Mg", "4c", 0, 0.138, 0.25], ["Mg", "8f", 0, 0.4159, 0.1296], ["Ga", "4c", 0, 0.8497, 0.25], ["Ga", "8f", 0, 0.1314, 0.0251], ["Ga", "8f", 0, 0.2956, 0.6134]], "relaxed_in": "r²SCAN", "starting_structure": "a guess, made by putting other elements into another crystal's structure, and relaxing or resizing it with learned potentials"}, "values": {"unscreened_plasma_energy_of_free_electrons_eV": 4.38, "least_unscreened_plasma_energy_over_polarisations_eV": 3.42, "polarisation_of_plasmon_and_onset": "along a", "lowest_plasmon_eV": 13.48, "interband_onset_eV": null, "reflectance_percent": {"450 nm": 73, "550 nm": 70, "633 nm": 67, "650 nm": 66}, "permittivity_at_633_nm": {"ε1": 4.7, "ε2": 52}, "interband_ε2": {"0.5 eV": 38, "0.75 eV": 33, "1 eV": 37, "1.25 eV": 37, "1.5 eV": 40, "2 eV": 52, "3 eV": 21, "5 eV": 3.3}, "colour_CIELAB": {"L*": 87, "a*": -1, "b*": -2, "C*": 3}, "sunlight_absorbed_by_an_opaque_piece_percent": 34, "daylight_through_a_10_nm_film_percent": 7, "width_of_hyperbolic_range_eV": 0.0, "absorption_of_a_small_sphere_in_water_um2_per_um3": {"400 to 700 nm": 6.5, "700 to 1350 nm": 3.0}, "mean_interband_ε2_from_800_to_2500_nm": 36}, "ground_state": {"method": "r²SCAN", "program": "dft", "energy_above_hull_meV_per_atom": 21, "magnetic_order": "none"}, "notes_on_the_results": {"notes": ["The free electrons' plasma energy is 4.38 eV (5.4 along a, 3.4 along b and 4.1 along c). The plasmon is given for light polarised along a, where the crystal conducts best. That polarisation's ε₁ first rises through zero at 1.07 eV, but with an ε₂ of 26 that is too damped to count as a plasmon. The lowest zero that is sharp, or has little loss, is the plasmon at 13.48 eV.", "Up to 8 eV, the mean ε₂ of the transitions between bands has a local peak of 52 at 2.0 eV. For light polarised along a, the ε₂ of the transitions between bands is already over 1 at 0.3 eV, the lowest energy that is looked at, so no onset is given. A clear window, in which it stays under 1 just above the plasmon, is looked for only where the plasmon lies under 5 eV.", "At 633 nm, depending on the polarisation, it reflects 67% along a, 65% along b and 68% along c, a contrast of 3 points.", "The absorption of a small sphere of it in water has no strong, clear peak between 0.5 and 5 eV, but rises to 55 μm² per μm³ by 5 eV. The sphere's plasmon needs ε₁ near −3.5 and a small ε₂.", "From 0.55 eV to 1.06 eV, ε₁ is negative for one polarisation and positive for another, and that is the widest of several such stretches. But to count as hyperbolic it has to be larger in size than ε₂ in both, and no such range is 0.05 eV wide. Within that stretch it comes nearest at 0.79 eV, where ε is −24 + 32i along a, 24 + 33i along b and 15 + 47i along c."]}, "run_times": {"this_property": ["r²SCAN single point with independent-particle optics (16 atoms, 216 k-points, 108-point k-mesh for the optics, 185 bands, k·p interpolation between the k-points): 72 s on 16 vCPUs (AMD EPYC)."]}}